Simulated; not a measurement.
{"formula": "HfIrAl", "space_group": "P-62m", "property": "relaxed structure and formation energy", "method": {"name": "r²SCAN", "program": "dft", "known_error": "On alloys and other crystals with few anions or none in our tests, it missed measured formation enthalpies by 0.05 eV per atom and volumes by 1.5% on average. Its competing phases and elements may have used any of our builds. Put on one zero, their energies agreed within 0.13 meV per atom in nine of ten, but about one magnetic run in fifty ended in another state."}, "notes": ["DFT took every step of the relaxation. No distortion of lower symmetry was looked for, except any that an order of spins or orbitals brings, so the crystal may be unstable against one.", "The values with spin–orbit coupling rest on a further run, with no atom moved. All the others leave it out.", "The hull is built from a list of measured and predicted phases of these elements, in the same method. Most of those were relaxed by a learned potential and then loosely by DFT, which in a few left the potential's cell as it was.", "In our tests the cohesive energies of 22 transition metals missed by 0.4 eV per atom on average, and a compound carries its elements' errors in proportion.", "The states at the Fermi level are averaged over about 0.1 eV.", "A label such as Ir1 counts that element's sites, in the structure's order.", "The formation energy is relative to hcp Hf, fcc Ir and fcc Al."], "caution": "Some of these results are doubtful; see the notes after them.", "structure": {"cell": {"a": 7.129, "c": 3.478}, "sites": [["Hf", "3f", 0.4023, 0, 0], ["Ir", "1a", 0, 0, 0], ["Ir", "2d", "1/3", "2/3", 0.5], ["Al", "3g", 0.7406, 0, 0.5]], "relaxed_in": "r²SCAN", "before_relaxation": {"source": "a calculated one from the Open Quantum Materials Database", "space_group": "P-62m", "cell": {"a": 7.132, "c": 3.528}, "sites": [["Hf", "3f", 0.4021, 0, 0], ["Ir", "1a", 0, 0, 0], ["Ir", "2d", "1/3", "2/3", 0.5], ["Al", "3g", 0.7403, 0, 0.5]]}}, "values": {"formation_energy_eV_per_atom": -0.997, "energy_above_hull_meV_per_atom": 19, "cohesive_energy_eV_per_atom": 6.69, "band_gap_eV": 0.0, "states_at_fermi_level_per_eV_per_atom": 0.44, "unenhanced_sommerfeld_coefficient_mJ_per_K2_per_mol_of_atoms": 1.04, "density_g_per_cm3": 12.94, "volume_Å3_per_atom": 17.01, "magnetic_order": "none", "formation_energy_with_spin_orbit_eV_per_atom": -1.001, "band_gap_with_spin_orbit_eV": 0.0, "states_at_fermi_level_with_spin_orbit_per_eV_per_atom": 0.44, "dimensions_of_bonding": 3, "is_polar": false, "nearest_neighbours_Å": {"Ir–Al": 2.54, "Hf–Ir": 2.78}, "neighbours": {"Hf": "5 Ir (4 at 2.78 and 1 at 2.87 Å), 6 Al (2 at 2.97 and 4 at 3.06 Å) and 2 Hf at 3.48 Å", "Ir1": "6 Al at 2.54 Å and 3 Hf at 2.87 Å", "Ir2": "3 Al at 2.68 Å and 6 Hf at 2.78 Å", "Al": "4 Ir (2 at 2.54 and 2 at 2.68 Å) and 6 Hf (2 at 2.97 and 4 at 3.06 Å)"}, "shortest_distances_of_other_pairs_Å": {"Al–Al": 3.2, "Ir–Ir": 3.48}, "lowest_mixture_of_other_formulas": [{"formula": "Hf3Ir4Al8", "space_group": "Fm-3m", "share_of_atoms": 0.455, "formation_energy_eV_per_atom": -0.942, "structure_is_from": "Alexandria"}, {"formula": "HfIr", "space_group": "Cmcm", "share_of_atoms": 0.364, "formation_energy_eV_per_atom": -1.053, "structure_is_by_analogy": true}, {"formula": "Hf2IrAl3", "space_group": "P6_3/mmc", "share_of_atoms": 0.182, "formation_energy_eV_per_atom": -0.787, "structure_is_from": "Alexandria"}], "energy_above_that_mixture_meV_per_atom": -42}, "notes_on_the_results": {"notes": ["Started from a learned potential's guess instead, DFT relaxes the crystal into another form, which isn't clearly lower.", "The crystal lies 19 meV per atom above another structure of this formula, one from OQMD in space group Pnma. That structure has a formation energy of −1.016 eV per atom and 17.0 Å³ per atom, and is listed with 12 atoms in its primitive cell. On its own mesh of k-points, that structure's gap is zero in r²SCAN.", "No lower state came from starting with parallel or opposed spins."]}, "run_times": {"relaxation_and_ground_state": ["The learned potential PET-MAD, first guess at the structure, which DFT may not use (9 atoms): 16 s on 4 vCPUs (AMD EPYC).", "r²SCAN single point, 22 runs: from 11 s (9 atoms, 275 k-points, light settings) to 1.9 min (18 atoms, 150 k-points, spin-polarised, light settings) on 4 vCPUs (Intel Xeon), summing to 13 min.", "r²SCAN single point, 6 runs (18 atoms, spin-polarised): from 12 s (5×5×5 k-mesh, light settings) to 74 s (360 k-points) on 16 vCPUs (AMD EPYC), summing to 3.6 min.", "r²SCAN relaxation, 3 runs (9 atoms): from 15 s (128 k-points, 4 steps) to 33 s (297 k-points, 5 steps) on 4 vCPUs (Intel Xeon), summing to 73 s.", "r²SCAN relaxation, 3 runs (9 atoms): from 28 s (300 k-points, spin-polarised, 9 steps) to 47 s (735 k-points, spin-polarised, 5 steps) on 16 vCPUs, summing to 1.9 min.", "r²SCAN single point with band energies (9 atoms, 396 k-points, bands at 140 k-points): 13 s on 16 vCPUs (Intel Xeon).", "r²SCAN single point with density of states (9 atoms, 144 k-points, 1,152-point k-mesh for the density of states): 19 s on 4 vCPUs (Intel Xeon).", "r²SCAN+SOC single point with density of states (9 atoms, 144 k-points, 1,152-point k-mesh for the density of states): 14 s on 16 vCPUs (AMD EPYC).", "Together these used 2.5 vCPU-hours."]}}